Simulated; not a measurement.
{"fragment": "TiH(NH)F", "formula": "TiH2NF", "face": "TiN(100)", "about": "Part of a network of reactions for the thermal atomic layer deposition of TiN on itself. The slab was cut from the crystal at rev-vdW-DF2's lattice (a = 4.230 Å), and is 6.4 Å thick, with its lowest 50% of atoms held and N and Ti outermost. In rev-vdW-DF2 it had the lowest surface energy of 6 endings with the film's own formula, of 6 low-index faces that aren't polar, each in its smallest cell. In rev-vdW-DF2's tests of this slab with Cl, CO and an adatom, a finer k-mesh than the energies' moved an energy of adsorption by up to 0.03 eV (1.4%), a wider cell (where the site was the same) by 0.010 eV (0.5%), and more held layers by 0.12 eV (6.2%), where the percentages are of those energies' mean size. Its low work function can bring the program's warning of density in the vacuum, but 7.5 Å more vacuum moved the energies of NH₃, NH₂ and Br by under 0.001 eV (0.1% of their binding). Vibrations are taken on a rigid slab, so by the reduced mass the stretch of a bond to one of its N, other than H's, can be a quarter or more too low.", "method": "Plane-wave PAW DFT. rev-vdW-DF2 made the structures and vibrations, from starts that learned potentials proposed, and r²SCAN+rVV10, optB88-vdW and RPBE are single points on those structures. optB88-vdW is close kin to rev-vdW-DF2, so their agreement shows little, and RPBE has no dispersion, so it binds large fragments too weakly. A star marks what is adsorbed. Each fragment is alone in its cell on a clean face, where a film that grows is crowded and rough. Energies are electronic, with no zero-point energy unless they say so. The slab is Ti48N48, with its lowest 48 atoms held, in a cell of 1.07 nm² by 22.5 Å, with a dipole correction. Its k-mesh is 2×2 shifted for structures and 3×3 for energies, which are extrapolated from a Gaussian smearing of 0.2 eV. Each energy had a search for lower electronic states. rev-vdW-DF2's also tested for a magnet, and the other methods have spin only where it found one. Free molecules and solids were relaxed in rev-vdW-DF2 too, in cells and meshes of their own, and each method has one cutoff for them and the slab. Atoms count as bonded within 1.22 times the sum of their covalent radii plus 0.1 Å, and hollows of different stacking aren't told apart. Wavenumbers are with the slab held still, so by the reduced mass the stretch of a bond to one of its atoms is too low, by up to about half where that atom is much the lighter.", "search": "The learned potential PET-MAD relaxed 112 starts, which were made by docking it at random sites. It then tried 64 changes to the lowest. Another learned potential relaxed 144 more starts. DFT relaxed 4 of the proposed structures.", "known_errors": ["Against 9 binding energies of H, O and small molecules on Ru, Rh and Ir, derived from measurements, the mean absolute error was 0.33 eV (29% of the mean size) in rev-vdW-DF2, 0.49 (43%) in r²SCAN+rVV10, 0.33 (29%) in optB88-vdW and 0.29 (25%) in RPBE. In rev-vdW-DF2, all of them were too strong. RPBE's error is mostly that of NH₃ and two alkanes, which it binds too weakly or not at all. In rev-vdW-DF2, 7 differences between them of over 0.2 eV (0.61 on average) were 25% off, and 100% had the right sign. So rev-vdW-DF2 missed our pass mark (0.2 eV and 25%, with differences under 50% off and 85% right in sign). Trends between faces are barely tested. No measured case had a halogen, a precursor or a large ligand, or was on Mo or a compound.", "In all 26 whole reactions that were checked against tabulated enthalpies (of metal halides, carbonyls and RuO₄), all four methods put the way from the gaseous precursor to the film too far uphill, by a mean 1.6 to 1.9 eV a molecule (47% to 57% of the mean size). Their spread doesn't show this error, and how it's shared among the steps is unknown.", "A random 75 early fragments were searched again, about three times as hard and from another seed. In rev-vdW-DF2 that found a state over 0.1 eV lower (3% of a mean formation energy) in 6 of them, by at most 0.8 eV. The larger ones among them had had about 50 to 65 starts on PET-MAD, where later ones have 112."], "first_starts_that_became_something_else_on_PET-MAD": {"Ti(NH)F* + H*": 1}, "formation_energy_eV": {"reaction": "Ti(solid) + HF(g) + NH3(g) → TiH(NH)F* + H2(g)", "rev-vdW-DF2": -3.15, "r²SCAN+rVV10": -3.51, "optB88-vdW": -3.44, "RPBE": -2.26, "range": "1.25 eV, 40% of their mean size (0.36 eV without RPBE)", "signs": "agree"}, "in_rev-vdW-DF2": {"bonded": "Ti to 1 N and 4 Ti; F to 1 Ti; H to 1 Ti; N to 1 Ti", "bonds_to_the_slab_Å": {"Ti1–N(s)": [1.93], "Ti1–Ti(s)": [2.83, 2.87, 2.99, 3.18], "F2–Ti(s)": [2.29], "H3–Ti(s)": [1.94], "N4–Ti(s)": [2.16]}, "own_bonds_Å": {"Ti1–F2": 1.92, "Ti1–H3": 1.79, "Ti1–N4": 1.82, "N4–H5": 1.02}, "bader_charge_e": -0.49, "bader_charges_e": {"Ti1": 1.77, "F2": -0.76, "H3": -0.52, "N4": -1.33, "H5": 0.35}, "work_function_eV": {"clean": 3.17, "with_it": 3.48}, "d_band_centre_of_the_bonded_atoms_when_clean_eV": 0.79, "largest_move_of_a_slab_atom_Å": 0.22, "wavenumbers_cm-1": "114 116 148 165 180 283 355 491 529 597 622 759 1064 1458 3439", "poses_and_their_eV_above_it_on_the_structures_mesh": [["Ti to 1 N and 4 Ti; F to 1 Ti; H to 1 Ti; N to 1 Ti", 0.0], ["Ti to 1 N and 4 Ti; H to 1 Ti; N to 1 Ti", 0.01], ["Ti to 1 N and 4 Ti; F to 1 Ti; H to 1 Ti; N to 1 Ti", 0.17]], "structure_Å": "Ti1 0.00 0.00 1.92; F2 -1.76 -0.73 2.20; H3 -0.31 1.76 1.84; N4 1.80 -0.02 2.18; H5 2.63 -0.25 2.72; Ti(s) 2.17 0.21 0.06; Ti(s) -2.14 -0.66 -0.06; Ti(s) 0.46 -2.37 -0.14; Ti(s) -0.41 1.96 -0.08; N(s) 0.01 -0.20 0.00"}, "run_times": ["a search for a fragment's poses with the learned potential PET-MAD (101 atoms): 405 s on 16 vCPUs (AMD EPYC).", "relaxations with a learned potential, and not DFT (101 atoms): 25 s on one shared H100.", "rev-vdW-DF2 relaxation of a slab, 5 runs (96 to 101 atoms): 72 to 201 s each on 16 vCPUs (AMD EPYC, Intel Xeon).", "rev-vdW-DF2 single point on a slab, with a search for lower electronic states, 4 runs (96 to 101 atoms): 50 to 1,190 s each on 16 vCPUs (AMD EPYC, Intel Xeon).", "r²SCAN+rVV10 single point on a slab, with a search for lower electronic states, 2 runs (96 to 101 atoms): 131 to 260 s each on 16 vCPUs (AMD EPYC, Intel Xeon).", "optB88-vdW single point on a slab, with a search for lower electronic states, 2 runs (96 to 101 atoms): 70 to 105 s each on 16 vCPUs (AMD EPYC, Intel Xeon).", "RPBE single point on a slab, with a search for lower electronic states, 2 runs (96 to 101 atoms): 47 to 288 s each on 16 vCPUs (Intel Xeon).", "rev-vdW-DF2 force constants of an adsorbate by finite differences in the DFT code (101 atoms): 644 s on 16 vCPUs (Intel Xeon)."]}